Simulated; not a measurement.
{"formula": "K2Na4Be2O5", "space_group": "P4_2/mnm", "property": "doping limits", "method": {"name": "r²SCAN supercells of the charged native defects, at one k-point, corrected for their size, and set against HSE06's band edges", "program": "VASP 6.6.1, with our DFT code for the band edges and the permittivity, and pydefect 0.10.1 for the correction", "known_error": "Where two crystals' limits differed by 0.75 eV or more, the one with the lower value had reached the higher measured carrier density in 26 of 26 p-type pairs, mostly against three oxides, and 36 of 47 n-type ones, and in wide gaps the limits can be too hopeful by 0.7 eV or more."}, "notes": ["The limits are from vacancies of K, Na, Be and O; interstitial K, Na, Be and O; the antisites O on K, O on Na, O on Be, K on O, Na on O, Be on O, Be on K, Be on Na and Na on Be. Net charges are in brackets, with any spin. With its electrons paired, each is taken at its usual charges, or, if it has none, at growing charges of both signs, up to one that is too great for it, and beyond 4 only as far as its ions' full charges lead. Unpaired electrons are tried where one of those states has a level for them. A listed state needn't be the defect's stable one anywhere in the gap, and at a high charge may include carriers that the host traps beside it. The supercell has 104 atoms, and its images lie 11.8 Å apart. There, at one mean-value k-point, away from Γ, VASP relaxed 92 defect structures with PBEsol, and then, with r²SCAN, each defect's best at each charge that it held. A relaxation stops, often at its first step in the second functional, once it is predicted to gain under 4 meV more in the first or 8 meV in the second, and that gain is counted. One that runs out of steps may have up to 50 meV left. The size correction (after Kumagai and Oba) uses a static permittivity of 6.4 to 7.3 by axis.", "A limit is the Fermi level at which the first of these native defects costs nothing, and says nothing of whether a dopant dissolves or is shallow.", "The remaining notes are on the crystal's structure and ground state.", "The gap in r²SCAN is typically 20 to 30% too narrow, by our tests."], "caution": "Some of these results are doubtful; see the notes after them.", "values": {"host_band_gap_eV": 4.14, "p_type_limit_above_valence_band_eV": -0.21, "n_type_limit_below_conduction_band_eV": 0.26, "growth_for_these_limits": "the best for each doping", "are_only_lower_bounds": true}, "structure": {"cell": {"a": 5.923, "c": 9.948}, "sites": [["K", "4f", 0.32, 0.32, 0], ["Na", "4d", 0, 0.5, 0.25], ["Na", "4e", 0, 0, 0.2256], ["Be", "4g", 0.1873, 0.8127, 0], ["O", "2a", 0, 0, 0], ["O", "8j", 0.2257, 0.2257, 0.3619]], "relaxed_in": "r²SCAN", "starting_structure": "a calculated one from the Materials Project"}, "ground_state": {"method": "r²SCAN", "program": "our DFT code", "energy_above_hull_meV_per_atom": 0, "magnetic_order": "none"}, "notes_on_the_results": {"notes": ["Aligned by the mean electrostatic potential, HSE06's valence-band top lies 0.80 eV below r²SCAN's, and its conduction-band bottom 0.18 eV above r²SCAN's, whose gap is 3.17 eV with the supercell's settings. The chemical potentials are bounded by the crystal's competing phases, calculated in our DFT code with r²SCAN at 0 K, and by O₂ at 1000 K and 1 bar, with free energies from CODATA and the NIST-JANAF tables. Any lower form of its own formula is ignored.", "p-type limit: −0.21 eV, counted from the valence-band top into the gap, and so inside the band. Only with the Fermi level there would the O vacancy (2+) cost nothing. In a gap this wide, the error in that edge leaves it open whether p-type doping is hindered. This is in the growth that favours p-type doping most, with chemical potentials, counted from the elements at 0 K, of −1.26 eV for K, −1.48 eV for Na, −5.55 eV for Be and −1.10 eV for O, in equilibrium with O₂ gas at 1000 K and 1 bar, solid Na₂O from the Materials Project and solid K₂O₂ from the Materials Project.", "In that growth, with the Fermi level at the valence-band top, the formation energies, in the order in which the donors would pin it, are 0.42 eV for the O vacancy (2+), 0.57 eV for interstitial Na (+), 1.82 eV for Na on O (3+), 2.08 eV for K on O (3+), 0.95 eV for interstitial K (+), 3.83 eV for Be on O (4+), 1.06 eV for Be on Na (+), 2.15 eV for interstitial Be (2+), 1.43 eV for Be on K (+), 3.29 eV for Na on O (2+, spin 1/2), 3.48 eV for K on O (2+, spin 1/2), 5.39 eV for Be on O (3+, spin 1/2), 1.97 eV for O on Be (+, spin 1/2), 2.49 eV for the O vacancy (+, spin 1/2), 7.22 eV for Be on O (2+), 4.98 eV for interstitial Be (+, spin 1/2), 5.77 eV for Na on O (+) and 6.04 eV for K on O (+). For a lower form of Be on O (4+) there is only a rough estimate from PBEsol, by which it would pin the Fermi level later. Around the O vacancy (2+), its 2 nearest Be (at first 1.57 Å away) move about 0.4 Å outwards.", "n-type limit: 0.26 eV, counted from the conduction-band bottom into the gap. With the Fermi level there, the K vacancy (−) costs nothing. This is in the growth that favours n-type doping most, with chemical potentials, counted from the elements at 0 K, of 0.00 eV for K, 0.00 eV for Na, −1.64 eV for Be and −4.36 eV for O, in equilibrium with elemental K, elemental Na and solid KNa₅Be₈O₁₁ (structure by analogy).", "In that growth, with the Fermi level at the conduction-band bottom, the formation energies, in the order in which the acceptors would pin it, are −0.26 eV for the K vacancy (−), −0.01 eV for the Na vacancy (−), 1.66 eV for O on Na (3−), 1.32 eV for interstitial O (2−), 2.15 eV for O on K (3−), 2.14 eV for the Be vacancy (2−), 3.02 eV for O on Na (2−, spin 1/2), 1.51 eV for Na on Be (−), 3.17 eV for O on K (2−, spin 1/2), 2.97 eV for interstitial O (−, spin 1/2), 6.06 eV for O on Be (2−), 3.68 eV for the Be vacancy (−, spin 1/2), 7.43 eV for Be on O (2−), 4.30 eV for O on K (−), 4.50 eV for O on Na (−), 6.54 eV for Be on O (−, spin 1/2) and 7.60 eV for O on Be (−, spin 1/2). Where a defect costs more at a greater charge, by these energies it never takes that charge with the Fermi level in the gap. For O on Be (4−) there is only a rough estimate from PBEsol, by which it would pin the Fermi level later. Around the K vacancy (−), its 5 nearest O (at first 2.68 to 2.78 Å away) move about 0.1 Å outwards, its nearest K (at first 3.01 Å away) moves about 0.25 Å inwards, its 4 nearest Be (at first 3.02 to 3.11 Å away) move by under 0.05 Å on average, and its 2 nearest Na (at first 3.12 Å away) move about 0.1 Å inwards.", "HSE06 often falls short in a gap this wide. DD-RSH-CAM, a hybrid whose exact exchange follows the crystal's screening in r²SCAN, puts the band edges 6.6 eV apart, by our DFT code and without spin–orbit coupling. In oxides that is often 0.5 eV or more too wide. With its edges in place of HSE06's, the same defects would give a p-type limit of 1.63 eV and an n-type limit of 0.91 eV. That can't be trusted across so large a difference, but the limits from HSE06 are probably too hopeful.", "O on K (+), O on Na (+) and O on Be (2+) are left out, since each doesn't hold that charge here, and takes electrons from the valence band or from distant atoms. K on O (−), Na on O (−), Be on O (4−) and Be on O (3−) are left out, since each doesn't hold that charge here, and gives electrons to the conduction band or to distant atoms. Whether a defect holds a charge was tested only in PBEsol or r²SCAN, so a state that is left out might be held with the Fermi level between r²SCAN's band edge and HSE06's. The p-type limit lies beyond r²SCAN's own band edge, so such a state could pin the Fermi level sooner.", "A self-trapped hole in the perfect crystal, which isn't counted here, costs nothing with the Fermi level 0.70 eV above the valence-band top, so by this method it pins the Fermi level there first."]}, "run_times": {"this_property": ["Our DFT code, r²SCAN single point (26 atoms, 36 k-points): 16 s on 4 vCPUs (Intel Xeon).", "Our DFT code, HSE06 single point with band energies (26 atoms, 18 k-points, bands at 1 k-point): 33 s on 16 vCPUs (AMD EPYC).", "Our DFT code, r²SCAN single point with band energies (26 atoms, 75 k-points, bands at 4 k-points): 12 s on 4 vCPUs (Intel Xeon).", "Our DFT code, r²SCAN DFPT Γ-point phonons, permittivity and Born charges with their ground state (26 atoms, 36 k-points, further k-points of its own for the field's response): 37 s on 16 vCPUs (AMD EPYC).", "pydefect, finite-size charge corrections, 127 runs: 2 to 4 s each on 4 vCPUs, summing to 5.7 min.", "Our DFT code, r²SCAN DFPT permittivity and Born charges with their ground state (26 atoms, 36 k-points, further k-points of its own for the field's response): 15 s on 16 vCPUs (AMD EPYC).", "Our DFT code, RPA@r²SCAN dielectric matrix at one q-point with its ground state (26 atoms, 2 k-points, 1,456 empty bands, 150 eV screening cutoff): 33 s on 16 vCPUs (AMD EPYC).", "Our DFT code, DD-RSH-CAM single point (26 atoms, 18 k-points): 57 s on 16 vCPUs (AMD EPYC).", "Our DFT code, DD-RSH-CAM's screened stand-in single point with band energies (26 atoms, 18 k-points, bands at 1 k-point): 47 s on 16 vCPUs (AMD EPYC).", "Its runs, timed or not, include those on the perfect crystal, and any on an element, but not those behind its hull of competing phases."]}}